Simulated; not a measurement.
{"formula": "ZrOsSi", "space_group": "Pnma", "property": "Seebeck coefficient against doping and temperature", "of": {"carriers": "electrons"}, "method": {"name": "Boltzmann equation at a constant relaxation time, on HSE06's bands with spin–orbit coupling, as our own script fitted them to its levels and r²SCAN's", "program": "The DFT code and BoltzTraP2 26.3.1", "known_error": "In our tests on five undoped semimetals at 300 K, it had the wrong sign in two, and missed the measured coefficients by 8 to 79 μV/K, while it gave another, Fe₂VAl, a false gap of about 1 eV. In later tests with the DFT code on ScAs and WSi₂, whose bands overlap by over 1 eV, it had the right signs, and missed their small coefficients by up to 7 μV/K. Our only test on a doped crystal whose bands overlap by over 0.1 eV in r²SCAN was Cu₃SbSe₄, which is really a semiconductor, and there it missed measured coefficients by up to 370 μV/K."}, "notes": ["BoltzTraP2 interpolated the bands from 513 k-points that symmetry leaves distinct, and misses further points near the edges by about 2 meV.", "In an intermetallic compound of a transition metal, HSE06 can make the gap far too wide.", "Each mass is that of one parabolic band with as many electrons and the same conductivity or Seebeck coefficient. Those are of the electrons alone, and count the undoped crystal's own among them.", "The values without an axis are for grains of all orientations side by side.", "While one sign of carrier conducts, the coefficient depends on how the relaxation time changes with energy, and not on its length. The second set of values has scattering in proportion to the density of states, which in doped crystals missed measurements by more, nearly always falling short, and sometimes had the wrong sign.", "Doping only moves the Fermi level in the static crystal's bands, which is crude at 10²¹ per cm³. Phonon drag and polarons are left out, and whether the crystal can be so doped or so heated isn't calculated."], "caution": "Some of these results are doubtful; see the notes after them.", "structure": {"cell": {"a": 6.44, "b": 4.071, "c": 7.41}, "sites": [["Zr", "4c", 0.0083, 0.25, 0.1857], ["Os", "4c", 0.1616, 0.25, 0.5588], ["Si", "4c", 0.2896, 0.25, 0.8794]], "relaxed_in": "r²SCAN", "starting_structure": "a calculated one from the Materials Project"}, "values": {"net_doping_per_cm3": [1e+18, 1e+19, 1e+20, 1e+21], "seebeck_coefficient_microvolt_per_K": {"300 K": [62, -4, -191, -96], "600 K": [24, 8, -137, -150], "900 K": [-17, -22, -77, -169]}, "seebeck_coefficient_with_scattering_by_density_of_states_microvolt_per_K": {"300 K": [117, 130, 33, -39], "600 K": [86, 90, 110, -40], "900 K": [59, 60, 71, 10]}, "seebeck_coefficient_by_axis_microvolt_per_K": {"a": {"300 K": [-167, -218, -186, -96], "600 K": [-148, -168, -246, -147], "900 K": [-144, -150, -192, -175]}, "b": {"300 K": [-112, -194, -206, -70], "600 K": [-37, -63, -199, -126], "900 K": [33, 25, -48, -152]}, "c": {"300 K": [150, 142, -177, -117], "600 K": [90, 84, -27, -170], "900 K": [22, 19, -22, -174]}}, "conductivity_over_relaxation_time_1e18_per_ohm_m_s": {"300 K": [1.6, 1.4, 3.5, 36], "600 K": [5.3, 5.2, 5.8, 32], "900 K": [11, 11, 11, 31]}, "conductivity_over_relaxation_time_by_axis_1e18_per_ohm_m_s": {"a": {"300 K": [0.83, 1.1, 4.9, 44], "600 K": [3.1, 3.2, 5.6, 40], "900 K": [8.0, 8.1, 9.6, 37]}, "b": {"300 K": [0.6, 0.7, 3.3, 29], "600 K": [2.6, 2.6, 3.9, 24], "900 K": [7.3, 7.3, 7.5, 22]}, "c": {"300 K": [3.3, 2.5, 2.2, 34], "600 K": [10, 9.9, 7.7, 34], "900 K": [17, 17, 16, 35]}}, "undoped_seebeck_coefficient_microvolt_per_K": {"300 K": 68, "600 K": 26, "900 K": -16}, "undoped_seebeck_coefficient_with_scattering_by_density_of_states_microvolt_per_K": {"300 K": 116, "600 K": 86, "900 K": 59}, "undoped_seebeck_coefficient_by_axis_microvolt_per_K": {"a": {"300 K": -158, "600 K": -146, "900 K": -144}, "b": {"300 K": -99, "600 K": -35, "900 K": 34}, "c": {"300 K": 150, "600 K": 91, "900 K": 22}}, "undoped_conductivity_over_relaxation_time_1e18_per_ohm_m_s": {"300 K": 1.6, "600 K": 5.4, "900 K": 11}, "undoped_conductivity_over_relaxation_time_by_axis_1e18_per_ohm_m_s": {"a": {"300 K": 0.81, "600 K": 3.0, "900 K": 8.0}, "b": {"300 K": 0.59, "600 K": 2.6, "900 K": 7.3}, "c": {"300 K": 3.5, "600 K": 10, "900 K": 17}}, "undoped_carriers_of_each_sign_per_cm3": {"300 K": 9.1e+18, "600 K": 4.3e+19, "900 K": 1.4e+20}, "fermi_level_above_the_conduction_band_bottom_eV": {"300 K": [-0.04, -0.03, 0.03, 0.15], "600 K": [-0.08, -0.07, -0.02, 0.13], "900 K": [-0.09, -0.09, -0.06, 0.09]}, "conductivity_mass_in_electron_masses": {"300 K": [0.83, 0.83, 0.85, 0.79], "600 K": [0.85, 0.85, 0.85, 0.87], "900 K": [0.91, 0.91, 0.91, 0.95]}, "seebeck_mass_in_electron_masses": {"300 K": [2.0, 2.0, 2.3, 3.4], "600 K": [2.9, 2.9, 2.9, 3.1], "900 K": [2.9, 2.9, 2.9, 2.9]}, "highest_power_factor_over_relaxation_time_1e10_W_per_m_K2_s": {"300 K": 33, "600 K": 73, "900 K": 89}, "doping_at_that_power_factor_per_cm3": {"300 K": 8e+20, "600 K": 1e+21, "900 K": 1e+21}, "seebeck_coefficient_at_that_power_factor_microvolt_per_K": {"300 K": -106, "600 K": -150, "900 K": -169}, "gap_of_these_bands_eV": 0.02}, "ground_state": {"method": "r²SCAN", "program": "dft", "energy_above_hull_meV_per_atom": 5, "magnetic_order": "none"}, "notes_on_the_results": {"notes": ["The bands are r²SCAN's, corrected by a fit to HSE06's own levels at 52 k-points. Near the edges the fit misses a point that is left out of it by about 19 meV, on average.", "The bands have a gap of 0.02 eV, against an overlap of 0.25 eV in r²SCAN with spin–orbit coupling. A narrow gap or an overlap can change much with the method, and these results with it. HSE06 was made self-consistent on a thin k-mesh, which can widen a narrow gap by about 0.05 eV.", "Within 0.3 eV of their bottom, the conduction bands have minima at a point near k = (0, 0.5, 0.21) (2 valleys), at the zone-boundary point k = (0, 0.5, 0) (one valley, 0.03 eV higher), at Γ (one valley, 0.11 eV higher) and at a point near k = (0.32, 0.11, 0) (4 valleys, 0.28 eV higher). Here k is in the reciprocal axes of the conventional cell. Valleys with a barrier of under 15 meV between them count as one.", "If the real crystal has a gap, even HSE06 may leave it too narrow or closed, since the structure was relaxed without one, which can move the bonds that set it.", "The undoped crystal's own electrons and holes change the coefficient by 10 μV/K or more up to 10²⁰ per cm³ at 300 K, up to 10²⁰ at 600 K and up to 10²¹ at 900 K, and the second set's often at heavier doping and lower temperature too. Those values, of which some even have their sign reversed, hang on the gap, and on giving electrons and holes the same relaxation time.", "The undoped values hang on the gap, and the coefficient above all on the assumption that electrons and holes have the same relaxation time. At 900 K the two sets disagree even in its sign, so the bands alone don't settle it.", "The highest power factor is sought among the dopings of 10¹⁷ to 10²¹ per cm³ that give the coefficient the carriers' own sign, and leave the Fermi level within 0.5 eV of the gap. At 600 and 900 K it is still rising at one of those limits.", "The remaining notes are on the crystal's structure and ground state.", "The crystal lies 5 meV per atom above another structure of this formula, one built by analogy with a form of HfOsSi, in space group Ima2."]}, "run_times": {"this_property": ["r²SCAN+SOC single point with band energies, 13 runs (12 atoms, 280 k-points): from 14 s (bands at 10 k-points) to 44 s (bands at 68 k-points) on 16 vCPUs (AMD EPYC), summing to 6.7 min.", "Gaussian-process model of a hybrid's correction to the bands, 4 runs: 2 to 3 s each on 4 vCPUs (AMD EPYC), summing to 9 s.", "HSE06+SOC single point with band energies, 3 runs (12 atoms, 24 k-points, light settings): from 94 s (bands at 18 k-points) to 1.8 min (bands at 12 k-points) on 16 vCPUs (AMD EPYC), summing to 5.0 min.", "BoltzTraP2, band interpolation and Boltzmann transport (12 atoms, 10 bands, 513 irreducible k-points): 19 s on 4 vCPUs (AMD EPYC).", "BoltzTraP2, band interpolation and search for valleys (12 atoms, 10 bands, 513 irreducible k-points): 15 s on 4 vCPUs (AMD EPYC).", "Together these used 3.2 vCPU-hours."]}}